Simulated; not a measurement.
{"formula": "Cs2Mn3S4", "space_group": "C222", "property": "magnetic ground state among collinear orders", "method": {"name": "r²SCAN+rVV10", "program": "dft", "known_error": "On insulators without a U in our tests, it told rightly whether a magnet has a net moment or is an antiferromagnet in 124 of 135, missed measured ordered moments by 0.4 μB on average, and gave an order to 9 of 22 that really have none. Its competing phases and elements may have used any of our builds. Put on one zero, their energies agreed within 0.13 meV per atom in nine of ten, but about one magnetic run in fifty ended in another state."}, "notes": ["The moments are spins alone, and a site's is that within a sphere whose radius is about 0.4 of its atom's shortest bond.", "A label such as Mn1 counts that element's sites, in the structure's order.", "Without a U, the gap in r²SCAN+rVV10 of a compound with moments on an open d shell can be several times too narrow."], "caution": "Some of these results are doubtful; see the notes after them.", "structure": {"cell": {"a": 5.734, "b": 14.011, "c": 5.732}, "sites": [["Cs", "4k", 0.25, 0.25, 0.2572], ["Mn", "2a", 0, 0, 0], ["Mn", "2b", 0, 0.5, 0], ["Mn", "2c", 0.5, 0, 0.5], ["S", "8l", 0.2398, 0.4058, 0.7607]], "relaxed_in": "r²SCAN+rVV10", "starting_structure": "a calculated one from the Alexandria database"}, "values": {"magnetic_order": "ferrimagnetic", "kind_of_order_is_decided_in_this_method": true, "net_moment_μB_per_formula_unit": 5.0, "magnetisation_T": 0.25, "site_moments_μB": {"Mn1": 4.08, "Mn2": -3.75, "Mn3": 4.08}, "list_of_orders": [{"order": "the ground state's order (spins opposed in all of the Mn2–Mn3 pairs at 2.96 Å, all of the Mn1–Mn2 pairs at 2.96 Å and all at 6.91 Å)", "energy_meV_per_magnetic_atom": -318}, {"order": "spins opposed in all of the Mn2–Mn3 pairs at 2.96 Å, all of the Mn1–Mn2 pairs at 2.96 Å and none at 6.91 Å", "energy_meV_per_magnetic_atom": -317}, {"order": "spins opposed in half of the Mn2–Mn3 pairs at 2.96 Å, all of the Mn1–Mn2 pairs at 2.96 Å and all at 6.91 Å", "energy_meV_per_magnetic_atom": -272}, {"order": "parallel spins", "energy_meV_per_magnetic_atom": 0}]}, "ground_state": {"method": "r²SCAN+rVV10", "program": "dft", "energy_above_hull_meV_per_atom": 12}, "notes_on_the_results": {"notes": ["By their coarse meshes of k-points, the list's energies can be several meV off.", "The crystal lies 12 meV per atom above another structure of this formula, a measured one (COD 1539883) in space group Ibam.", "Spins are opposed in all of the Mn2–Mn3 pairs at 2.87 Å and in all of the Mn1–Mn2 pairs at 2.87 Å.", "This is the lowest state found from 15 collinear starts. The list's distances and energies, per Mn, are from rougher runs with fewer k-points, on the structure relaxed from parallel spins. With the two compared states relaxed and with the full k-points, this state lies 368 meV per Mn below parallel spins. The list leaves out further states, from −272 up."]}}